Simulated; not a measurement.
{"formula": "CaNiAl3", "space_group": "Pnma", "property": "orbital make-up of the electronic states", "method": {"name": "r²SCAN, with Löwdin's projections of the states", "program": "our DFT code", "known_error": "In our tests on 61 crystals, our DFT code and VASP agreed within 0.05 eV on a centre and 1 point on a share nine times in ten, but another choice of orbitals often changes a share by 10 to 60% of itself, and typically moves a centre by 0.1 eV, or by 0.3 for an early metal's d and 0.7 for a metal's p."}, "notes": ["Our DFT code projects the states on free atoms' orbitals, made orthogonal by Löwdin's method, and our own script averages over energy, so counts and shares are approximate.", "A shell's centre is the mean energy of the middle 80% of its filled states, over all its element's atoms, and its marks are the means around their 10% and 90% points. Its count includes its share of the bonds, so a formally empty shell has one too.", "Energies are from the Fermi level, and states are counted down to −12 eV, or −17 for Al 3p. A shell may have gaps between its marks, so its centre is a mean and needn't be a level. Weight in a distant band can pull a mark far out, and the centre too.", "Densities of states are of both spins, and are converged to about 5%, except beside narrow peaks and in dips. Those at the Fermi level are averaged over about 0.1 eV, so beside a steep edge they take in its tail.", "The rest of the states lies in shells that aren't named, such as most elements' outer s, or in no orbital, as between the atoms. Most metals' empty p shells aren't projected on, so their neighbours' counts and shares take in part of that weight.", "The empty d shell of Ca is projected on for the shares, and not for the counts.", "The d shell of Ca is wide enough to take in part of the neighbours' states, so its weight at the Fermi level can be too high."], "values": {"filled_shells": {"Ni 3d": {"electrons_per_atom": 8.9, "centre_eV": -2.35, "lower_mark_eV": -3.4, "upper_mark_eV": -1.2}, "Al 3p": {"electrons_per_atom": 2.4, "centre_eV": -3.08, "lower_mark_eV": -7.0, "upper_mark_eV": -0.6}}, "states_at_the_fermi_level_per_eV_per_atom": 0.31, "mean_states_per_eV_per_atom_in_ranges_from_the_fermi_level": {"−1.5 to 0 eV": 0.55, "−0.3 to 0 eV": 0.41, "0 to 0.3 eV": 0.3, "0 to 1.5 eV": 0.31}, "shares_at_the_fermi_level_percent": {"Al 3p": 51, "Ca 3d": 19, "Ni 3d": 17, "the rest": 13}, "states_at_the_fermi_level_per_eV_per_atom_of_its_element": {"Ca 3d": 0.29, "Ni 3d": 0.26, "Al 3p": 0.27}}, "structure": {"cell": {"a": 8.16, "b": 4.028, "c": 10.846}, "sites": [["Ca", "4c", 0.1823, 0.25, 0.0047], ["Ni", "4c", 0.115, 0.25, 0.3587], ["Al", "4c", 0.0514, 0.25, 0.5823], ["Al", "4c", 0.3522, 0.25, 0.7266], ["Al", "4c", 0.3874, 0.25, 0.2741]], "relaxed_in": "r²SCAN", "starting_structure": "a calculated one from the Alexandria database"}, "ground_state": {"method": "r²SCAN", "program": "our DFT code", "energy_above_hull_meV_per_atom": 16, "magnetic_order": "none"}, "notes_on_the_results": {"notes": ["Within 1.5 eV of the Fermi level the density of states, per eV and atom and averaged over about 0.1 eV, is highest (0.69) at −0.85 eV. Within 1.5 eV of the Fermi level it is lowest (0.23) at +1.45 eV."]}, "run_times": {"this_property": ["Our DFT code, r²SCAN single point with density of states, 2 runs (20 atoms, 180 k-points, 768-point k-mesh for the density of states): 44 to 49 s each on 16 vCPUs (AMD EPYC).", "Of these, the runs added for the analysis of the shells (methods run: r²SCAN) used 13 vCPU-minutes.", "Of these, the runs added for the analysis of the Fermi level (methods run: r²SCAN) used 12 vCPU-minutes.", "A calculation may also rest on runs that weren't added for it."]}}